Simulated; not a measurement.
{"formula": "BaNiGa", "space_group": "P2_13", "property": "orbital make-up of the electronic states", "method": {"name": "r²SCAN, with Löwdin's projections of the states", "program": "our DFT code", "known_error": "In our tests on 61 crystals, our DFT code and VASP agreed within 0.05 eV on a centre and 1 point on a share nine times in ten, but another choice of orbitals often changes a share by 10 to 60% of itself, and typically moves a centre by 0.1 eV, or by 0.3 for an early metal's d and 0.7 for a metal's p."}, "notes": ["Our DFT code projects the states on free atoms' orbitals, made orthogonal by Löwdin's method, and our own script averages over energy, so counts and shares are approximate.", "A shell's centre is the mean energy of the middle 80% of its filled states, over all its element's atoms, and its marks are the means around their 10% and 90% points. Its count includes its share of the bonds, so a formally empty shell has one too.", "Energies are from the Fermi level, and states are counted down to −12 eV, or −17 for Ba 5p, Ga 4s and Ga 4p. A shell may have gaps between its marks, so its centre is a mean and needn't be a level. Weight in a distant band can pull a mark far out, and the centre too.", "Densities of states are of both spins, and are converged to about 5%, except beside narrow peaks and in dips. Those at the Fermi level are averaged over about 0.1 eV, so beside a steep edge they take in its tail.", "The rest of the states lies in shells that aren't named, such as most elements' outer s, or in no orbital, as between the atoms. Most metals' empty p shells aren't projected on, so their neighbours' counts and shares take in part of that weight.", "The empty d shell of Ba is projected on for the shares, and not for the counts.", "The d shell of Ba is wide enough to take in part of the neighbours' states, so its weight at the Fermi level can be too high.", "These states are calculated without spin–orbit coupling, which would split Ba 5p."], "structure": {"cell": {"a": 6.657}, "sites": [["Ba", "4a", 0.3425, 0.3425, 0.3425], ["Ni", "4a", 0.0922, 0.0922, 0.0922], ["Ga", "4a", 0.6485, 0.6485, 0.6485]], "relaxed_in": "r²SCAN", "starting_structure": "a calculated one, made by putting other elements into a structure from the Materials Project or the Crystallography Open Database and relaxing it with the learned potential PET-OMat"}, "values": {"filled_shells": {"Ba 5p": {"electrons_per_atom": 5.9, "centre_eV": -13.72, "lower_mark_eV": -14.0, "upper_mark_eV": -13.2}, "Ni 3d": {"electrons_per_atom": 9.0, "centre_eV": -1.56, "lower_mark_eV": -2.3, "upper_mark_eV": -1.0}, "Ga 4s": {"electrons_per_atom": 1.5, "centre_eV": -6.15, "lower_mark_eV": -7.0, "upper_mark_eV": -3.1}, "Ga 4p": {"electrons_per_atom": 2.7, "centre_eV": -1.86, "lower_mark_eV": -5.0, "upper_mark_eV": -0.3}}, "states_at_the_fermi_level_per_eV_per_atom": 0.71, "mean_states_per_eV_per_atom_in_ranges_from_the_fermi_level": {"−1.5 to 0 eV": 1.54, "−0.3 to 0 eV": 0.71, "0 to 0.3 eV": 0.78, "0 to 1.5 eV": 0.53}, "shares_at_the_fermi_level_percent": {"Ga 4p": 36, "Ba 5d": 26, "Ni 3d": 26, "Ga 4s": 2, "the rest": 10}, "states_at_the_fermi_level_per_eV_per_atom_of_its_element": {"Ba 5d": 0.56, "Ni 3d": 0.55, "Ga 4s": 0.053, "Ga 4p": 0.76}}, "ground_state": {"method": "r²SCAN", "program": "our DFT code", "energy_above_hull_meV_per_atom": 28, "magnetic_order": "none"}, "notes_on_the_results": {"notes": ["Within 1.5 eV of the Fermi level the density of states, per eV and atom and averaged over about 0.1 eV, is highest (5.87) at −1.40 eV. It stays above half of that from −1.53 to −1.23 eV, which reaches beyond those 1.5 eV. Within 1.5 eV of the Fermi level it is lowest (0.16) at +0.70 eV.", "The remaining notes are on the crystal's structure and ground state.", "Another structure of this formula, one built by analogy with a form of LaNiGa, in space group P2_1/c, lies 27 meV per atom below the crystal."]}, "run_times": {"this_property": ["Our DFT code, r²SCAN single point with density of states, 2 runs (12 atoms, 6×6×6 k-mesh, 10×10×10 k-mesh for the density of states): 40 s each on 16 vCPUs (AMD EPYC).", "Of these, the runs added for the analysis of the shells (methods run: r²SCAN) used 11 vCPU-minutes.", "Of these, the runs added for the analysis of the Fermi level (methods run: r²SCAN) used 11 vCPU-minutes.", "A calculation may also rest on runs that weren't added for it."]}}